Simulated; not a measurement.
{"formula": "Sr2Ca6RhAg", "space_group": "Fm-3m", "property": "magnetic moments under pressure", "method": {"name": "r²SCAN, from cells of slightly less and more volume with the shape and atoms relaxed, at 0 K", "program": "dft", "known_error": "In our tests of r²SCAN on three strongly magnetic metals, the net moment's fall with pressure was within 12% of the measured one in two of them, but three times too small in YFe₂, and in 29 crystals whose d ln m/d ln V was 1 or more, another meta-GGA found no magnetic order in half, and typically differed by a factor of two in the rest."}, "caution": "The crystal's structure or ground state is in some doubt; see the notes after the results.", "values": {"log_moment_slope_with_log_volume": 0.23, "hydrostatic_bulk_modulus_GPa": 23.1}, "structure": {"cell": {"a": 11.595}, "sites": [["Sr", "8c", 0.25, 0.25, 0.25], ["Ca", "24e", 0.2396, 0, 0], ["Rh", "4a", 0, 0, 0], ["Ag", "4b", 0.5, 0.5, 0.5]], "relaxed_in": "r²SCAN", "starting_structure": "a calculated one from the Alexandria database"}, "ground_state": {"method": "r²SCAN", "program": "dft", "energy_above_hull_meV_per_atom": 24, "magnetic_order": "ferromagnetic", "kind_of_order_is_decided_in_this_method": false}, "notes_on_the_results": {"notes": ["With 2% less and more volume (steps of 0.02 in ln V), and the shape and atoms relaxed, in the same magnetic order, the pressure changes by +0.48 and −0.44 GPa, which is a bulk modulus of 23.1 GPa.", "The integral of the spin density's size, which is 0.25 μB per atom, changes by −0.62% when squeezed and by +0.28% when stretched, so d ln m/d ln V is 0.23. The net moment changes by −0.002 and +0.001 μB per formula unit.", "The remaining notes are on the crystal's structure and ground state.", "The magnetic order is undecided, since no order with opposed spins was tried. DFT often gives a metal weak moments that the real one lacks, so this one's may not be real."]}, "run_times": {"this_property": ["r²SCAN relaxation in a fixed cell, 3 runs (10 atoms, 6×6×6 k-mesh, spin-polarised, 3 steps): 17 to 25 s each on 16 vCPUs (AMD EPYC), summing to 63 s."]}}